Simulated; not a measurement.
{"formula": "ZrTiNb", "space_group": "Pm", "property": "magnetic ground state among collinear orders", "method": {"name": "r²SCAN", "program": "dft", "known_error": "On metals with no moment on V to Ni or in an f shell in our tests, it told rightly whether a magnet has a net moment or is an antiferromagnet in 4 of 7, gave moments to 7 of 18 that have no magnetic order, and made weak magnets' moments several times too large. Its competing phases and elements may have used any of our builds. Put on one zero, their energies agreed within 0.13 meV per atom in nine of ten, but about one magnetic run in fifty ended in another state."}, "notes": ["The moments are spins alone, and a site's is that within a sphere whose radius is about 0.4 of its atom's shortest bond.", "A label such as Zr2 counts that element's sites, in the structure's order.", "The crystal's structure is within 0.1 Å of space group Amm2.", "r²SCAN can give a metal moments that are too large, or that the real one lacks, and can choose the wrong order."], "caution": "Some of these results are doubtful; see the notes after them.", "values": {"magnetic_order": "antiferromagnetic", "kind_of_order_is_decided_in_this_method": false, "net_moment_μB_per_formula_unit": 0.0, "site_moments_μB": {"Zr2": [0.26, -0.26], "Ti2": [0.24, -0.24], "Ti1": [0.72, -0.72], "Nb2": [0.06, -0.06], "Nb1": [0.11, -0.11]}, "list_of_orders": [{"order": "parallel spins (no moment on Zr and 0.6 μB on Ti)", "energy_meV_per_magnetic_atom": 0}, {"order": "spins opposed in half of the Zr–Zr pairs at 2.91 Å, half of the Ti–Ti pairs at 2.91 Å, half of the Ti–Zr pairs at 3.09 Å and half of the Ti–Ti pairs at 7.39 Å (0.6 μB on Ti)", "energy_meV_per_magnetic_atom": 3.8}, {"order": "spins opposed in none of the Ti–Ti pairs at 2.91 Å and all at 7.39 Å (no moment on Zr and 0.6 μB on Ti)", "energy_meV_per_magnetic_atom": 9.0}]}, "structure": {"cell": {"a": 3.469, "b": 4.618, "c": 7.499, "beta": 103.3}, "sites": [["Zr", "1a", 0, 0, 0], ["Zr", "1b", 0.4749, 0.5, 0.945], ["Ti", "1a", 0.3179, 0, 0.645], ["Ti", "1b", 0.8024, 0.5, 0.6017], ["Nb", "1a", 0.6646, 0, 0.3367], ["Nb", "1b", 0.1507, 0.5, 0.3038]], "relaxed_in": "r²SCAN", "starting_structure": "a calculated one from the Materials Project"}, "ground_state": {"method": "r²SCAN", "program": "dft", "energy_above_hull_meV_per_atom": 118}, "notes_on_the_results": {"notes": ["By their coarse meshes of k-points, the list's energies can be several meV off.", "The crystal's relaxation began in space group Fmm2 with 3 atoms in the primitive cell, and didn't keep that symmetry.", "The magnetic order is undecided, since the lowest states are too close to rank with confidence. One of them has no moments, and the values are for another. Spins are opposed in all of the Ti1–Ti1 pairs at 3.47 Å and in none at 4.62 Å. The spins form alternating (100) layers, 3.4 Å apart.", "This is the lowest state found from 11 collinear starts. The list's distances and energies, per magnetic atom, are from rougher runs with fewer k-points, on the structure to which parallel spins first relaxed. The order that ends lowest has half of Ti–Ti at 2.91 Å, half of Ti–Zr at 3.09 Å and half of Ti–Ti at 7.39 Å opposed. With the two compared states relaxed and with the full k-points, this state lies 55 meV per magnetic atom below parallel spins. Started afresh on this order's own structure, parallel spins relax to another state, which has no moments, and lies 14.8 meV per magnetic atom above this one. The list leaves out further states, from +15.7 up. The atoms that count as magnetic here are half of the Ti.", "This order ends lower than any in the list, after a relaxation that strains the crystal by up to 1.5% and shifts atoms by up to 0.23 Å."]}}